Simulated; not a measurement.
{"material": "amorphous Sc₂O₃ on monolayer WSe₂", "family": "amorphous insulators on monolayer channels", "design": {"channel": "WSe2", "host": "Sc", "guest": null, "share": 0.3, "nitrogen": 0}, "what": "one periodic stack of amorphous Sc₂O₃ and monolayer WSe₂, with two interfaces", "formula": "Sc50W12H8O79Se24", "method": "A stack is periodic, with one perfect trigonal prismatic sheet of 12 formula units between the two faces of a film of the insulator. The film was melted and quenched alone by the learned potential PET-MAD, with every mass set to 25 u, and four hydrogens on each face, which extra anions balance (two H₂O in an oxide). Restraints kept it within 21 Å, the anions apart, and each hydrogen on an anion near its face. That potential, with D3's dispersion, laid the sheet on the film and set the stack's height. Then r²SCAN+rVV10 relaxed its atoms for up to about eight steps at Γ, and r²SCAN at one other k-point lined up the sheet and the film's middle by the potentials at their atoms. The insulator's edges are medians over 6 cells of the glass alone, which PET-MAD quenched and r²SCAN relaxed. They are from PBE0 with 1/ε∞ of exact exchange, in one snapshot of PET-MAD's zero-point and 300 K vibrations. The sheet is cut from the 2H crystal, as r²SCAN+rVV10 relaxes that. Its edges are the free sheet's in HSE06, each moved as spin–orbit coupling moves r²SCAN's. The code is our DFT code, but for the crystal, the spin–orbit shifts and the glass's ε∞, which are VASP's.", "check_against_measurements": {"summary": "This method failed its check, against 20 barriers for holes by photoemission on MoS₂ and WS₂ of one or more layers. A change of insulator was 1.31 eV off (root mean square), where 0.5 was allowed and predicting no change gives 1.28. The values were 1.0 eV off, and the worst, one each of TiO₂ and ZnO, 2.5 eV. Three changes of channel on silica were 0.95 eV off, against 0.57. Six conduction edges by internal photoemission were from 0.4 eV too low to 1.4 eV too high. These figures are from before hydrogen was tethered to the anions in the melt. The channel's gap, which the barrier for electrons subtracts, is unchecked, as are the density, the permittivity and the bonds.", "properties": {}}, "caveats": ["The barriers rest on the dipoles of the film's faces, which the potential and the assumed amount of hydrogen set, and the standard errors leave that out. The potential feels no long-range field, and nothing keeps a film unpolarised. So a stack's barriers are for the film's middle, between faces whose own can differ by 2 eV. An insulator that is grown on a sheet may meet it quite differently, and its screening of the sheet's gap isn't included.", "A stack has a gap if r²SCAN gives it over 0.3 eV at its one k-point. The others are averaged in, and the mean is unsound if they are the majority.", "By our own rule, a cell is partly crystallised if its cations' strongest Bragg peak is over half a perfect crystal's. Glassy ones have 0.15 to 0.4 of it, and some lie between.", "The hybrid's gaps of these glasses can miss those of real films by about 2 eV either way. Silica's is 9.9 eV against a measured 8.9 (Afanas'ev and Stesmans, 2000).", "The quick quench leaves defects in some films, such as molecules of water, or silicon with under four anions."], "this_stack": {"electron_barrier_ev": 2.156, "hole_barrier_ev": 1.859, "r2scan_gap_at_one_k_point_ev": 2.247}, "mean_of_all_stacks": {"electron_barrier_ev": 1.898, "hole_barrier_ev": 2.117, "percent_with_a_gap": 100.0}, "partly_crystallised": false, "strongest_bragg_peak_of_the_cations": 0.256, "closest_pair_across_without_hydrogen": {"atoms": "Se–O", "angstrom": 3.01}, "hydrogens_on_no_anion": 0, "quench_ps": 14.7, "structure_from_learned_potential": {"lattice_angstrom": [[11.424, 0.0, 0.0], [-5.712, 9.894, 0.0], [0.0, 0.0, 22.658]], "sites_fractional": [["W", 0.1657, 0.6502, 0.0741], ["Se", 0.8311, 0.3166, 0.9997], ["Se", 0.8317, 0.3166, 0.1472], ["W", 0.3341, 0.985, 0.0738], ["Se", 0.9987, 0.6497, 0.0006], ["Se", 0.9958, 0.6498, 0.1462], ["W", 0.1657, 0.1503, 0.0733], ["Se", 0.831, 0.8157, 0.0004], ["Se", 0.8331, 0.8185, 0.1479], ["W", 0.3308, 0.4818, 0.0743], ["Se", 0.9984, 0.1495, 0.9999], ["Se", 0.9978, 0.1505, 0.1455], ["W", 0.5006, 0.8181, 0.0744], ["Se", 0.1655, 0.4841, 0.0007], ["Se", 0.1639, 0.4808, 0.1467], ["W", 0.4988, 0.3173, 0.074], ["Se", 0.1652, 0.9813, 0.0014], ["Se", 0.1657, 0.9834, 0.1464], ["W", 0.6667, 0.65, 0.0751], ["Se", 0.3324, 0.3171, 0.0001], ["Se", 0.3308, 0.3156, 0.147], ["W", 0.8311, 0.9826, 0.0736], ["Se", 0.4991, 0.6487, 0.0034], ["Se", 0.4983, 0.6497, 0.1481], ["W", 0.6653, 0.1504, 0.0737], ["Se", 0.3332, 0.8166, 0.0004], ["Se", 0.3355, 0.8199, 0.1465], ["W", 0.8302, 0.4821, 0.0737], ["Se", 0.499, 0.1509, 0.9999], ["Se", 0.4991, 0.1515, 0.1478], ["W", 0.9973, 0.8165, 0.0738], ["Se", 0.665, 0.4839, 0.0004], ["Se", 0.6646, 0.4824, 0.1482], ["W", 0.9974, 0.3168, 0.0731], ["Se", 0.6651, 0.9828, 0.0004], ["Se", 0.6664, 0.9846, 0.1477], ["Sc", 0.2825, 0.1917, 0.4499], ["Sc", 0.7839, 0.5009, 0.5247], ["O", 0.0629, 0.5079, 0.661], ["O", 0.9492, 0.1109, 0.6601], ["O", 0.3882, 0.9702, 0.3141], ["O", 0.6413, 0.5959, 0.3894], ["Sc", 0.0483, 0.3167, 0.6682], ["O", 0.1889, 0.1155, 0.8751], ["Sc", 0.6621, 0.3772, 0.7824], ["Sc", 0.878, 0.0183, 0.4518], ["Sc", 0.0361, 0.9976, 0.8103], ["O", 0.8548, 0.6013, 0.3092], ["O", 0.5659, 0.8791, 0.3151], ["Sc", 0.2906, 0.1579, 0.6924], ["O", 0.1525, 0.2054, 0.5001], ["O", 0.7984, 0.7576, 0.6354], ["O", 0.0748, 0.8342, 0.8094], ["Sc", 0.2558, 0.6055, 0.6982], ["O", 0.7537, 0.1859, 0.5999], ["O", 0.8359, 0.5315, 0.4373], ["O", 0.3628, 0.4086, 0.8221], ["O", 0.0556, 0.3201, 0.5756], ["O", 0.668, 0.5698, 0.7515], ["O", 0.4783, 0.9699, 0.5483], ["O", 0.1886, 0.1666, 0.765], ["O", 0.3955, 0.4761, 0.5378], ["O", 0.4371, 0.9238, 0.4336], ["O", 0.2534, 0.0961, 0.3645], ["O", 0.1502, 0.3788, 0.3111], ["Sc", 0.0186, 0.8239, 0.6508], ["Sc", 0.517, 0.5199, 0.4644], ["O", 0.6606, 0.4053, 0.5978], ["O", 0.4326, 0.6602, 0.7476], ["O", 0.8514, 0.5193, 0.808], ["Sc", 0.0592, 0.5563, 0.4491], ["Sc", 0.4974, 0.1193, 0.4875], ["Sc", 0.0545, 0.1262, 0.5803], ["Sc", 0.2155, 0.2382, 0.3222], ["O", 0.3294, 0.8118, 0.692], ["Sc", 0.6958, 0.8799, 0.8432], ["Sc", 0.3594, 0.9522, 0.6279], ["Sc", 0.8792, 0.7093, 0.7864], ["O", 0.1224, 0.7512, 0.4513], ["Sc", 0.0455, 0.634, 0.3197], ["O", 0.8411, 0.8385, 0.8401], ["O", 0.6217, 0.3643, 0.3275], ["Sc", 0.0949, 0.8531, 0.5162], ["O", 0.5706, 0.7899, 0.5391], ["O", 0.6895, 0.9319, 0.421], ["O", 0.3569, 0.0499, 0.792], ["O", 0.6942, 0.0527, 0.8598], ["O", 0.9259, 0.8558, 0.4628], ["O", 0.8242, 0.8379, 0.3473], ["Sc", 0.3594, 0.2146, 0.8221], ["Sc", 0.815, 0.1495, 0.7879], ["O", 0.9235, 0.6845, 0.5588], ["O", 0.9054, 0.2058, 0.458], ["Sc", 0.6028, 0.0229, 0.3753], ["O", 0.5171, 0.7086, 0.8691], ["O", 0.2251, 0.4103, 0.7159], ["O", 0.4551, 0.6541, 0.4318], ["Sc", 0.9585, 0.5057, 0.7395], ["O", 0.0928, 0.0767, 0.2653], ["O", 0.17, 0.6398, 0.7737], ["O", 0.231, 0.6151, 0.5065], ["Sc", 0.3751, 0.7967, 0.2917], ["O", 0.7727, 0.2012, 0.3571], ["Sc", 0.0165, 0.9581, 0.3374], ["O", 0.4563, 0.2906, 0.4969], ["Sc", 0.8651, 0.2723, 0.5305], ["Sc", 0.3023, 0.5427, 0.3743], ["Sc", 0.5155, 0.4659, 0.3244], ["O", 0.3127, 0.6212, 0.6136], ["O", 0.5533, 0.0235, 0.6627], ["O", 0.9711, 0.1379, 0.8217], ["Sc", 0.4934, 0.6468, 0.6006], ["Sc", 0.4459, 0.3391, 0.5863], ["O", 0.4597, 0.3088, 0.7402], ["Sc", 0.8161, 0.9202, 0.6857], ["Sc", 0.5339, 0.0816, 0.8315], ["O", 0.6768, 0.6064, 0.5158], ["O", 0.66, 0.1875, 0.7678], ["O", 0.718, 0.9492, 0.7576], ["O", 0.4539, 0.6059, 0.3127], ["O", 0.9693, 0.3248, 0.7513], ["O", 0.4382, 0.1663, 0.6279], ["O", 0.5315, 0.1651, 0.3989], ["O", 0.7027, 0.2769, 0.4878], ["Sc", 0.1306, 0.6102, 0.5817], ["O", 0.9475, 0.892, 0.7284], ["O", 0.0655, 0.8121, 0.3497], ["O", 0.0283, 0.1266, 0.3769], ["O", 0.1438, 0.4262, 0.4301], ["O", 0.3612, 0.3792, 0.3917], ["Sc", 0.6439, 0.9749, 0.5874], ["Sc", 0.2373, 0.8599, 0.7649], ["O", 0.1882, 0.4735, 0.8571], ["Sc", 0.201, 0.4068, 0.5137], ["Sc", 0.1384, 0.3101, 0.7956], ["O", 0.7573, 0.4002, 0.7012], ["O", 0.2447, 0.2332, 0.6223], ["O", 0.1768, 0.6606, 0.2531], ["Sc", 0.7293, 0.5553, 0.6645], ["O", 0.9708, 0.4639, 0.3682], ["O", 0.2728, 0.0173, 0.4758], ["O", 0.5178, 0.5075, 0.6488], ["Sc", 0.5224, 0.8763, 0.7199], ["Sc", 0.6217, 0.7673, 0.3653], ["O", 0.035, 0.944, 0.5796], ["O", 0.6132, 0.8317, 0.6518], ["O", 0.1832, 0.806, 0.5864], ["Sc", 0.4229, 0.7814, 0.4896], ["Sc", 0.7312, 0.3391, 0.3946], ["O", 0.9353, 0.6579, 0.7017], ["Sc", 0.3396, 0.6681, 0.8221], ["Sc", 0.4655, 0.492, 0.7365], ["Sc", 0.6406, 0.2329, 0.6519], ["O", 0.544, 0.2626, 0.853], ["Sc", 0.8184, 0.7955, 0.5464], ["Sc", 0.2595, 0.9026, 0.3974], ["O", 0.8394, 0.9997, 0.5426], ["O", 0.4273, 0.868, 0.8068], ["O", 0.2084, 0.9544, 0.6857], ["Sc", 0.4458, 0.1717, 0.3213], ["Sc", 0.8494, 0.694, 0.3957], ["O", 0.25, 0.6938, 0.3596], ["O", 0.9626, 0.4776, 0.5278], ["O", 0.3844, 0.2937, 0.2805], ["Sc", 0.9748, 0.2825, 0.3779], ["H", 0.0429, 0.0861, 0.2329], ["H", 0.1498, 0.6563, 0.2125], ["H", 0.7767, 0.51, 0.3054], ["H", 0.1462, 0.4176, 0.2738], ["H", 0.1098, 0.4805, 0.8669], ["H", 0.5168, 0.6748, 0.9084], ["H", 0.1819, 0.0833, 0.9149], ["H", 0.3826, 0.4569, 0.8588]]}, "structure_after_r2scan": {"lattice_angstrom": [[11.424, 0.0, 0.0], [-5.712, 9.894, 0.0], [0.0, 0.0, 22.658]], "sites_fractional": [["W", 0.1707, 0.566, 0.0602], ["Se", 0.838, 0.2342, 0.9856], ["Se", 0.8356, 0.2321, 0.1342], ["W", 0.3366, 0.8995, 0.0594], ["Se", 0.0032, 0.5655, 0.9863], ["Se", 0.0021, 0.5658, 0.1328], ["W", 0.1714, 0.0671, 0.0594], ["Se", 0.8361, 0.7315, 0.9857], ["Se", 0.8379, 0.7338, 0.1343], ["W", 0.3361, 0.3983, 0.0619], ["Se", 0.0031, 0.067, 0.9863], ["Se", 0.0026, 0.0655, 0.1318], ["W", 0.5044, 0.7327, 0.0596], ["Se", 0.1704, 0.3983, 0.9875], ["Se", 0.169, 0.3997, 0.1351], ["W", 0.504, 0.2348, 0.0603], ["Se", 0.1698, 0.8994, 0.986], ["Se", 0.1705, 0.9004, 0.1332], ["W", 0.6717, 0.566, 0.0611], ["Se", 0.3382, 0.2353, 0.9869], ["Se", 0.3364, 0.2315, 0.1348], ["W", 0.836, 0.8978, 0.0595], ["Se", 0.503, 0.5627, 0.9881], ["Se", 0.5045, 0.567, 0.1347], ["W", 0.6716, 0.0672, 0.0593], ["Se", 0.3367, 0.7321, 0.9859], ["Se", 0.3398, 0.7345, 0.1329], ["W", 0.8356, 0.3982, 0.0602], ["Se", 0.504, 0.068, 0.9861], ["Se", 0.504, 0.0662, 0.133], ["W", 0.003, 0.7334, 0.0597], ["Se", 0.6707, 0.4005, 0.9863], ["Se", 0.6703, 0.3992, 0.1348], ["W", 0.0025, 0.2338, 0.0605], ["Se", 0.6707, 0.8993, 0.986], ["Se", 0.6706, 0.8999, 0.1332], ["Sc", 0.2798, 0.2175, 0.4524], ["Sc", 0.7846, 0.5267, 0.5287], ["O", 0.0656, 0.5331, 0.6664], ["O", 0.9504, 0.1372, 0.6626], ["O", 0.39, 0.9964, 0.3193], ["O", 0.6396, 0.6209, 0.3929], ["Sc", 0.0565, 0.3428, 0.6712], ["O", 0.178, 0.0937, 0.8783], ["Sc", 0.6546, 0.3915, 0.7874], ["Sc", 0.8756, 0.0413, 0.4537], ["Sc", 0.02, 0.0152, 0.8135], ["O", 0.8531, 0.6286, 0.3137], ["O", 0.564, 0.9032, 0.3192], ["Sc", 0.2801, 0.1801, 0.6933], ["O", 0.1512, 0.2325, 0.5031], ["O", 0.7902, 0.7772, 0.639], ["O", 0.0603, 0.8507, 0.8151], ["Sc", 0.2578, 0.6347, 0.7043], ["O", 0.7492, 0.2098, 0.601], ["O", 0.8382, 0.5574, 0.4411], ["O", 0.3539, 0.4128, 0.8291], ["O", 0.0541, 0.3477, 0.5787], ["O", 0.6591, 0.5826, 0.7561], ["O", 0.4759, 0.9921, 0.5526], ["O", 0.1816, 0.1808, 0.7686], ["O", 0.3962, 0.5052, 0.5425], ["O", 0.4338, 0.9459, 0.4379], ["O", 0.2534, 0.1216, 0.368], ["O", 0.1502, 0.4047, 0.3153], ["Sc", 0.0121, 0.842, 0.6533], ["Sc", 0.515, 0.5432, 0.468], ["O", 0.6558, 0.4296, 0.6007], ["O", 0.4333, 0.6804, 0.7504], ["O", 0.8453, 0.5362, 0.8118], ["Sc", 0.059, 0.5828, 0.4525], ["Sc", 0.4953, 0.146, 0.4925], ["Sc", 0.0475, 0.1495, 0.5815], ["Sc", 0.2138, 0.2627, 0.3239], ["O", 0.3332, 0.8424, 0.7009], ["Sc", 0.6753, 0.8995, 0.8465], ["Sc", 0.3565, 0.9745, 0.6335], ["Sc", 0.8669, 0.7262, 0.7909], ["O", 0.1224, 0.7775, 0.4568], ["Sc", 0.0443, 0.6604, 0.3224], ["O", 0.8226, 0.8555, 0.8412], ["O", 0.6194, 0.389, 0.3327], ["Sc", 0.0932, 0.88, 0.5209], ["O", 0.5741, 0.8135, 0.5443], ["O", 0.6852, 0.9559, 0.4255], ["O", 0.3539, 0.0451, 0.8065], ["O", 0.7058, 0.0828, 0.8694], ["O", 0.9259, 0.8802, 0.4684], ["O", 0.8251, 0.8671, 0.3548], ["Sc", 0.3488, 0.2163, 0.8256], ["Sc", 0.8206, 0.1777, 0.796], ["O", 0.9208, 0.7097, 0.5647], ["O", 0.9036, 0.229, 0.4606], ["Sc", 0.5992, 0.0469, 0.3792], ["O", 0.519, 0.7059, 0.8718], ["O", 0.2316, 0.4351, 0.7199], ["O", 0.4534, 0.6792, 0.4358], ["Sc", 0.9498, 0.5217, 0.7426], ["O", 0.09, 0.1022, 0.2682], ["O", 0.1774, 0.6714, 0.7806], ["O", 0.2312, 0.6402, 0.5108], ["Sc", 0.3727, 0.8209, 0.2968], ["O", 0.7702, 0.2255, 0.3611], ["Sc", 0.0162, 0.9831, 0.34], ["O", 0.4541, 0.3185, 0.4996], ["Sc", 0.8648, 0.2983, 0.533], ["Sc", 0.3008, 0.5669, 0.3784], ["Sc", 0.5136, 0.4914, 0.328], ["O", 0.316, 0.6557, 0.6192], ["O", 0.5524, 0.0527, 0.6672], ["O", 0.9799, 0.1696, 0.8311], ["Sc", 0.494, 0.6737, 0.6076], ["Sc", 0.4398, 0.3639, 0.5892], ["O", 0.4496, 0.3166, 0.7443], ["Sc", 0.8161, 0.9472, 0.6892], ["Sc", 0.5406, 0.1027, 0.843], ["O", 0.6788, 0.6314, 0.5165], ["O", 0.6627, 0.2103, 0.7784], ["O", 0.7274, 0.9855, 0.7611], ["O", 0.4508, 0.6309, 0.3163], ["O", 0.9736, 0.348, 0.7547], ["O", 0.4289, 0.1873, 0.6282], ["O", 0.5284, 0.1891, 0.4043], ["O", 0.7016, 0.3041, 0.4915], ["Sc", 0.1298, 0.6338, 0.5864], ["O", 0.9408, 0.9103, 0.7318], ["O", 0.0647, 0.837, 0.3545], ["O", 0.0306, 0.1519, 0.3803], ["O", 0.1416, 0.4516, 0.4338], ["O", 0.3599, 0.4045, 0.3947], ["Sc", 0.6426, 0.0003, 0.5915], ["Sc", 0.2178, 0.8749, 0.768], ["O", 0.1924, 0.4995, 0.8585], ["Sc", 0.2009, 0.4333, 0.5175], ["Sc", 0.1404, 0.3338, 0.7989], ["O", 0.7508, 0.4169, 0.7049], ["O", 0.2382, 0.2629, 0.6252], ["O", 0.1789, 0.7072, 0.2528], ["Sc", 0.723, 0.5758, 0.6689], ["O", 0.9692, 0.4887, 0.3707], ["O", 0.2711, 0.0436, 0.48], ["O", 0.5126, 0.5269, 0.6539], ["Sc", 0.529, 0.9097, 0.7257], ["Sc", 0.6198, 0.7925, 0.3696], ["O", 0.0312, 0.9686, 0.5848], ["O", 0.6126, 0.8604, 0.6571], ["O", 0.1783, 0.829, 0.5926], ["Sc", 0.4241, 0.8061, 0.4948], ["Sc", 0.7309, 0.3647, 0.3984], ["O", 0.9301, 0.6774, 0.7061], ["Sc", 0.3509, 0.6921, 0.8273], ["Sc", 0.4565, 0.5054, 0.7408], ["Sc", 0.6353, 0.2578, 0.6514], ["O", 0.5353, 0.279, 0.8584], ["Sc", 0.8123, 0.819, 0.55], ["Sc", 0.2583, 0.9288, 0.4027], ["O", 0.8382, 0.0249, 0.5453], ["O", 0.4753, 0.8917, 0.8189], ["O", 0.2032, 0.9767, 0.691], ["Sc", 0.4446, 0.197, 0.3265], ["Sc", 0.8476, 0.7191, 0.4012], ["O", 0.2446, 0.7155, 0.3625], ["O", 0.9626, 0.5043, 0.5314], ["O", 0.3836, 0.3189, 0.2834], ["Sc", 0.9738, 0.3072, 0.3808], ["H", 0.0758, 0.0925, 0.2261], ["H", 0.1539, 0.7039, 0.2121], ["H", 0.7756, 0.537, 0.3101], ["H", 0.1467, 0.4392, 0.2769], ["H", 0.1149, 0.5111, 0.8644], ["H", 0.5506, 0.6437, 0.8793], ["H", 0.1813, 0.012, 0.8857], ["H", 0.3639, 0.4608, 0.8653]]}, "definitions": "The barrier for holes is the channel's valence edge less the insulator's, and that for electrons is the insulator's conduction edge less the channel's. By our own rule, the glass's valence edge passes over one filled level for every 20 anions, which in oxides usually puts it 0.2 to 0.7 eV under the highest, and with nitrogen can put it further. Its conduction edge passes over up to as many empty levels that are spread over fewer than ten atoms.", "run_times": ["r²SCAN and HSE06 on the channel in our DFT code, 2 runs (3 to 12 atoms): 24 to 45 s each on 16 vCPUs (AMD EPYC, Intel Xeon).", "melt, quench and vibrations of the glass with PET-MAD, 6 runs (105 atoms): 959 to 2,937 s each on 4 vCPUs (AMD EPYC, Intel Xeon).", "r²SCAN relaxation of the glass in our DFT code, 6 runs (105 atoms): 75 to 466 s each on 16 vCPUs (AMD EPYC, Intel Xeon).", "levels of the glass in our DFT code, once with HSE06 and twice with dielectric-dependent PBE0, 6 runs (105 atoms): 253 to 497 s each on 16 vCPUs (AMD EPYC).", "melt and quench of the film with PET-MAD, 16 runs (137 atoms): 1,564 to 3,142 s each on 4 vCPUs (AMD EPYC).", "relaxation of the sheet on the film with PET-MAD and D3, 16 runs (173 atoms): 366 to 597 s each on 4 vCPUs (AMD EPYC, Intel Xeon).", "r²SCAN+rVV10 relaxation of the stack in our DFT code, 16 runs (173 atoms): 78 to 291 s each on 16 vCPUs (AMD EPYC, Intel Xeon)."]}